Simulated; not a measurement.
{"formula": "CoNi", "space_group": "C2/m", "property": "electric field gradients and quadrupole couplings", "method": {"name": "r²SCAN", "program": "our DFT code", "known_error": "In our tests on 74 crystals, none a known magnet or with a U, 83 quadrupole couplings lay typically 10% from the measured ones, but small ones can be far off, and in four salts with nearly degenerate d orbitals Fe's Mössbauer splittings were mostly 1.6 to 3 times too large."}, "notes": ["The gradients are for atoms at rest. Vzz is the tensor's principal value of largest size. A coupling is the size of eQVzz/h, for the isotope's tabulated quadrupole moment Q (Stone, IAEA, INDC(NDS)-0833, 2021).", "The gradient at Ni is less sure than the known error says. In our repeats of gradients over 0.3 × 10²¹ V/m² that passed our other checks, our DFT code's and VASP's sizes differed by over a quarter at 17 of 48 sites of Ni and 12 of 44 of Ir, against 4% of all others.", "The gradients are those of the magnetic state, whose order, uneven filling of the orbitals or slight distortion can give a site a gradient or an asymmetry that the structure's symmetry forbids. Where it makes a site's atoms differ, the largest is given. An NQR line leaves out the hyperfine field of that order, which would split it.", "The remaining notes are on the crystal's structure and ground state.", "r²SCAN puts the magnetic metals Cr, Fe and Co too low in energy beside many of their compounds, so one that has been made can seem unstable, most of all where that element is among its competing phases.", "r²SCAN can give a metal moments that are too large, or that the real one lacks, and can choose the wrong order."], "caution": "Some of these results are doubtful; see the notes after them.", "values": {"sites": {"Co": {"Vzz_1e21_V_per_m2": -2.01, "asymmetry": 0.37, "Vzz_axis": "at 90° to its shortest bond (to Co)", "isotope": "59Co", "quadrupole_coupling_size_MHz": 20.4, "highest_NQR_line_MHz": 4.31}, "Ni": {"Vzz_1e21_V_per_m2": 0.62, "asymmetry": 0.86, "isotope": "61Ni", "quadrupole_coupling_size_MHz": 2.43, "highest_NQR_line_MHz": 1.35}}}, "structure": {"cell": {"a": 8.14, "b": 2.432, "c": 4.344, "beta": 98.73}, "sites": [["Co", "4i", 0.1245, 0, 0.3706], ["Ni", "4i", 0.3761, 0, 0.127]], "relaxed_in": "r²SCAN", "starting_structure": "a calculated one from the Alexandria database"}, "ground_state": {"method": "r²SCAN", "program": "our DFT code", "energy_above_hull_meV_per_atom": 29, "magnetic_order": "ferromagnetic"}, "notes_on_the_results": {"notes": ["By Löwdin's projections, Co's d orbitals hold 7.73 electrons, and dxy + dx²−y² − (dxz + dyz)/2 − dz² is −0.06, with z along the axis of Vzz. These counts move charge from anions to cations, so they compare only between sites with like neighbours, and to about 0.03 electron. A positive imbalance makes Vzz more positive, but uneven p orbitals, which aren't counted, often outweigh it.", "At Ni, a coarser mesh of k-points may change the gradient by up to a quarter, or by 0.04 × 10²¹ V/m² where it is small.", "Where the asymmetry is near 1, Vzz's sign and axis say little.", "The remaining notes are on the crystal's structure and ground state.", "The crystal lies 29 meV per atom above another structure of this formula, one from our own calculations in space group Pmma."]}, "run_times": {"this_property": ["Our DFT code, r²SCAN single point with electric field gradients, 2 runs (4 atoms, spin-polarised): 2.0 min (9,600 k-points) and 5.8 min (25,480 k-points) on 16 vCPUs (Intel Xeon).", "Our DFT code, r²SCAN single point (4 atoms, 5,184 k-points, spin-polarised): 1.8 min on 16 vCPUs (Intel Xeon).", "Together these used 2.6 vCPU-hours."]}}